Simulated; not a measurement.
{"formula": "Cs3Y(PO4)2", "space_group": "P2_1", "property": "relaxed structure and formation energy", "method": {"name": "r²SCAN", "program": "dft", "known_error": "On oxides and halides in our tests, it missed measured formation enthalpies by 0.07 eV per atom and volumes by 1% on average. Its competing phases and elements may have used any of our builds. Put on one zero, their energies agreed within 0.13 meV per atom in nine of ten, but about one magnetic run in fifty ended in another state."}, "notes": ["A learned potential took the relaxation's first steps, and DFT finished it. No distortion of lower symmetry was looked for, except any that an order of spins or orbitals brings, so the crystal may be unstable against one.", "The hull is built from a list of measured and predicted phases of these elements, in the same method. Most of those were relaxed by a learned potential and then loosely by DFT, which in a few left the potential's cell as it was.", "In our tests the cohesive energies of 22 transition metals missed by 0.4 eV per atom on average, and a compound carries its elements' errors in proportion.", "A label such as Cs1 counts that element's sites, in the structure's order.", "The formation energy is relative to bcc Cs, hcp Y (ferromagnetic in r²SCAN, unlike the real metal; the moments lower that metal by about 40 meV per Y atom), black P (measured enthalpies usually start from red P or else from white P, which lies higher) and O₂ molecules.", "The gap in r²SCAN is typically 20 to 30% too narrow, by our tests."], "structure": {"cell": {"a": 10.253, "b": 10.378, "c": 10.591, "beta": 107.64}, "sites": [["Cs", "2a", 0.0099, 0, 0.2952], ["Cs", "2a", 0.0315, 0.35, 0.1659], ["Cs", "2a", 0.2728, 0.0624, 0.0662], ["Cs", "2a", 0.2811, 0.4776, 0.5184], ["Cs", "2a", 0.332, 0.5965, 0.9572], ["Cs", "2a", 0.4768, 0.8974, 0.7207], ["Y", "2a", 0.1587, 0.1453, 0.6628], ["Y", "2a", 0.3428, 0.79, 0.3361], ["P", "2a", 0.0978, 0.6704, 0.1491], ["P", "2a", 0.1334, 0.7984, 0.5762], ["P", "2a", 0.3627, 0.1351, 0.4261], ["P", "2a", 0.3991, 0.2735, 0.8464], ["O", "2a", 0.0119, 0.2486, 0.4992], ["O", "2a", 0.0228, 0.1529, 0.7928], ["O", "2a", 0.0565, 0.616, 0.0089], ["O", "2a", 0.1149, 0.9369, 0.6248], ["O", "2a", 0.1422, 0.8146, 0.1547], ["O", "2a", 0.201, 0.7119, 0.6939], ["O", "2a", 0.2185, 0.8039, 0.4783], ["O", "2a", 0.2282, 0.6024, 0.2411], ["O", "2a", 0.2672, 0.3391, 0.7559], ["O", "2a", 0.2795, 0.1238, 0.5238], ["O", "2a", 0.2908, 0.2207, 0.3088], ["O", "2a", 0.3634, 0.1266, 0.8314], ["O", "2a", 0.3854, 0.9982, 0.3764], ["O", "2a", 0.434, 0.3152, 0.9904], ["O", "2a", 0.4785, 0.8002, 0.2072], ["O", "2a", 0.4942, 0.6908, 0.4988]], "relaxed_in": "r²SCAN", "before_relaxation": {"source": "a measured one from the Crystallography Open Database", "space_group": "P2_1", "cell": {"a": 10.19, "b": 10.37, "c": 10.55, "beta": 107.53}, "sites": [["Cs", "2a", 0.0093, 0, 0.2909], ["Cs", "2a", 0.034, 0.3478, 0.164], ["Cs", "2a", 0.2752, 0.0567, 0.0645], ["Cs", "2a", 0.2755, 0.477, 0.5166], ["Cs", "2a", 0.3328, 0.5985, 0.9546], ["Cs", "2a", 0.481, 0.9002, 0.7227], ["Y", "2a", 0.1578, 0.1451, 0.6618], ["Y", "2a", 0.3438, 0.7895, 0.3381], ["P", "2a", 0.0984, 0.6681, 0.1494], ["P", "2a", 0.1325, 0.7999, 0.5769], ["P", "2a", 0.3629, 0.1337, 0.4255], ["P", "2a", 0.3982, 0.2741, 0.8454], ["O", "2a", 0.0113, 0.2489, 0.5001], ["O", "2a", 0.0234, 0.1493, 0.7936], ["O", "2a", 0.0585, 0.6132, 0.0096], ["O", "2a", 0.1129, 0.9385, 0.6233], ["O", "2a", 0.1417, 0.8118, 0.155], ["O", "2a", 0.1986, 0.7156, 0.6952], ["O", "2a", 0.2203, 0.8031, 0.4809], ["O", "2a", 0.2291, 0.6013, 0.2435], ["O", "2a", 0.2661, 0.3391, 0.756], ["O", "2a", 0.2797, 0.1243, 0.5225], ["O", "2a", 0.2912, 0.2183, 0.3074], ["O", "2a", 0.3638, 0.1269, 0.8313], ["O", "2a", 0.3866, 0.9985, 0.3774], ["O", "2a", 0.4326, 0.3151, 0.9886], ["O", "2a", 0.4802, 0.8026, 0.2088], ["O", "2a", 0.4943, 0.69, 0.5008]]}}, "values": {"formation_energy_eV_per_atom": -2.79, "energy_above_hull_meV_per_atom": 0, "cohesive_energy_eV_per_atom": 5.34, "band_gap_eV": 5.28, "gap_is_direct": false, "least_direct_gap_eV": 5.29, "density_g_per_cm3": 4.19, "volume_Å3_per_atom": 19.18, "magnetic_order": "none", "dimensions_of_bonding": 3, "is_polar": true, "nearest_neighbours_Å": {"P–O": 1.52, "Y–O": 2.19, "Cs–O": 2.94}, "neighbours": {"Cs1": "12 O at 3.00 to 3.71 Å", "Cs2, Cs3 and Cs5": "8 O at 2.95 to 3.49 Å [more O from 3.75 Å]", "Cs4": "12 O at 2.94 to 3.90 Å and 1 Y at 3.92 Å [1 more O at 4.08 Å]", "Cs6": "10 O at 3.03 to 3.63 Å [1 more O at 3.90 Å]", "Y1 and Y2": "6 O at 2.19 to 2.37 Å [YO₆ octahedron, angles 63 to 106°]", "P1, P2, P3 and P4": "4 O at 1.52 to 1.57 Å", "O1 and O7": "1 P at 1.54 to 1.55 Å, 1 Y at 2.20 to 2.25 Å and 3 Cs at 3.16 to 3.60 Å", "O2, O10, O13, O15 and O16": "1 P at 1.53 to 1.56 Å, 1 Y at 2.19 to 2.24 Å and 2 Cs at 3.16 to 3.49 Å", "O3 and O6": "1 P at 1.52 Å and 5 Cs at 2.96 to 3.48 Å", "O4 and O8": "1 P at 1.56 Å, 1 Y at 2.22 to 2.34 Å and 4 Cs at 3.10 to 3.90 Å", "O5, O9 and O12": "1 P at 1.56 to 1.57 Å, 1 Y at 2.32 to 2.37 Å and 3 Cs at 2.94 to 3.36 Å", "O11": "1 P at 1.52 Å and 5 Cs (3 at 2.95 to 3.10 and 2 at 3.49 to 3.65 Å)", "O14": "1 P at 1.52 Å and 4 Cs at 3.04 to 3.33 Å"}, "shortest_distances_of_other_pairs_Å": {"Cs–P": 3.41, "Cs–Cs": 3.84}, "lowest_mixture_of_other_formulas": [{"formula": "Cs3PO4", "space_group": "Pnma", "share_of_atoms": 0.571, "formation_energy_eV_per_atom": -2.348, "structure_is_from": "the Materials Project"}, {"formula": "YPO4", "space_group": "I4_1/amd", "share_of_atoms": 0.429, "formation_energy_eV_per_atom": -3.301, "structure_is_from": "the Materials Project"}], "energy_above_that_mixture_meV_per_atom": -34}, "measured": ["Measured at an unlisted temperature: a = 10.190 Å, b = 10.370 Å, c = 10.550 Å and β = 107.53° (Wang et al., New Journal of Chemistry, 2015; COD 7054753). The relaxed volume is 1.0% larger. In the measured cell, the relaxed fractional coordinates put every atom within 0.07 Å of its measured place.", "Measured: volume 18.98 Å³/atom (296 K, diffraction)."], "notes_on_the_results": {"notes": ["Through its 6 O, each Y shares an edge with 1 P, and corners with 4 P. Through their 4 O, P1 and P4 each share an edge with 1 Y, and a corner with 1 Y. Through their 4 O, P2 and P3 each share corners with 3 Y. That count leaves out Cs.", "Another structure of this formula, one built by analogy with a form of Rb₃YP₂O₈, in space group P-3m1, lies 2 meV per atom above the crystal, which counts as a tie, and its volume is about 8% smaller.", "The relaxed crystal is itself among the listed phases, one from the Materials Project, and the Materials Project or the COD lists a sample in its space group.", "No moments survive from a start with parallel spins.", "The band gap is indirect, from the zone-boundary point k = (0, 0, 0.5) to Γ. The least direct gap lies at Γ. Here k is in the reciprocal axes of the conventional cell."]}, "run_times": {"relaxation_and_ground_state": ["The learned potential PET-MAD, first guess at the structure, which DFT may not use (56 atoms): 29 s on 4 vCPUs (AMD EPYC).", "r²SCAN single point, 2 runs (56 atoms): 31 s (12 k-points, spin-polarised) and 35 s (36 k-points) on 16 vCPUs (AMD EPYC).", "r²SCAN relaxation (56 atoms, 12 k-points, 5 steps): 27 s on 16 vCPUs (AMD EPYC).", "r²SCAN single point with band energies, 2 runs (56 atoms, 12 k-points): 40 s (bands at 21 k-points) and 76 s (bands at 40 k-points) on 16 vCPUs (AMD EPYC).", "Together these used 58 vCPU-minutes."]}}